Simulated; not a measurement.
{"formula": "CuAuO2", "space_group": "P6_3/mmc", "property": "orbital make-up of the electronic states", "method": {"name": "r²SCAN, with Löwdin's projections of the states", "program": "our DFT code", "known_error": "In our tests on 61 crystals, our DFT code and VASP agreed within 0.05 eV on a centre and 1 point on a share nine times in ten, but another choice of orbitals often changes a share by 10 to 60% of itself, and typically moves a centre by 0.1 eV, or by 0.3 for an early metal's d and 0.7 for a metal's p."}, "notes": ["Our DFT code projects the states on free atoms' orbitals, made orthogonal by Löwdin's method, and our own script averages over energy, so counts and shares are approximate.", "A shell's centre is the mean energy of the middle 80% of its filled states, over all its element's atoms, and its marks are the means around their 10% and 90% points. Its count includes its share of the bonds, so a formally empty shell has one too.", "What a shell has below the lowest energy that is counted, as in the 2s bands of N, O and F, is left out, so its count can be short.", "Energies are from the Fermi level, and states are counted down to −12 eV. A shell may have gaps between its marks, so its centre is a mean and needn't be a level. Weight in a distant band can pull a mark far out, and the centre too.", "Densities of states are of both spins, and are converged to about 5%, except beside narrow peaks and in dips. Those at the Fermi level are averaged over about 0.1 eV, so beside a steep edge they take in its tail.", "The rest of the states lies in shells that aren't named, such as most elements' outer s, or in no orbital, as between the atoms. Most metals' empty p shells aren't projected on, so their neighbours' counts and shares take in part of that weight.", "These states are calculated without spin–orbit coupling, which would split Au 5d.", "The remaining notes are on the crystal's structure and ground state.", "Without a U, r²SCAN can turn an insulating oxide or halide with moments into a metal.", "r²SCAN can give a metal moments that are too large, or that the real one lacks, and can choose the wrong order."], "caution": "The crystal's structure or ground state is in some doubt; see the notes after the results.", "values": {"filled_shells": {"Cu 3d": {"electrons_per_atom": 9.0, "centre_eV": -3.72, "lower_mark_eV": -6.3, "upper_mark_eV": -1.9}, "Au 5d": {"electrons_per_atom": 9.3, "centre_eV": -3.9, "lower_mark_eV": -6.2, "upper_mark_eV": -1.7}, "O 2p": {"electrons_per_atom": 5.0, "centre_eV": -4.43, "lower_mark_eV": -7.2, "upper_mark_eV": -1.3}}, "states_at_the_fermi_level_per_eV_per_atom": 0.3, "mean_states_per_eV_per_atom_in_ranges_from_the_fermi_level": {"−1.5 to 0 eV": 0.46, "−0.3 to 0 eV": 0.24, "0 to 0.3 eV": 0.32, "0 to 1.5 eV": 0.33}, "shares_at_the_fermi_level_percent": {"Au 5d": 31, "O 2p": 28, "Cu 3d": 26, "the rest": 16}, "states_at_the_fermi_level_per_eV_per_atom_of_its_element": {"Cu 3d": 0.31, "Au 5d": 0.37, "O 2p": 0.17}}, "structure": {"cell": {"a": 2.985, "c": 12.142}, "sites": [["Cu", "2a", 0, 0, 0], ["Au", "2c", "1/3", "2/3", 0.25], ["O", "4f", "1/3", "2/3", 0.0836]], "relaxed_in": "r²SCAN", "starting_structure": "a calculated one from the Alexandria database"}, "ground_state": {"method": "r²SCAN", "program": "our DFT code", "energy_above_hull_meV_per_atom": 0, "magnetic_order": "ferromagnetic", "kind_of_order_is_decided_in_this_method": false}, "notes_on_the_results": {"notes": ["Within 1.5 eV of the Fermi level the density of states, per eV and atom and averaged over about 0.1 eV, is highest (0.56) at −0.95 eV. Within 1.5 eV of the Fermi level it is lowest (0.003) at the upper end of that range.", "The remaining notes are on the crystal's structure and ground state.", "The magnetic order is undecided, since the lowest states are too close to rank with confidence.", "A non-collinear magnetic order, of which none was calculated, is likely to be lower."]}, "run_times": {"this_property": ["Our DFT code, r²SCAN single point with density of states (8 atoms, 588 k-points, 3,750-point k-mesh for the density of states, spin-polarised): 27 s on 16 vCPUs (Intel Xeon)."]}}